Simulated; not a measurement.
{"formula": "AgCu2PS4", "space_group": "Pmn2_1", "property": "point defect", "of": {"defect": "N on S's site", "site": ["S", "2a", 0, 0.1344, 0.5936]}, "method": {"name": "HSE06 supercell at one k-point, with the atoms held where r²SCAN left them after a search in PBEsol, and corrected for its size", "program": "VASP 6.6.1, with our DFT code for the band gap and the permittivities, and pydefect 0.10.1 for the correction", "known_error": "Only two deep acceptors' levels were checked, which were 0.06 and 0.13 eV deeper than measured; it binds localised holes less deeply than our study in r²SCAN, by up to 2 eV in the widest gaps."}, "notes": ["Only the nearest neighbours are listed, so longer bonds may be left out.", "The remaining notes are on the crystal's structure and ground state.", "r²SCAN puts Cu's and Ag's filled d levels too high, so such a compound's gap is typically 0.6 to 1.1 eV too narrow, and can close."], "caution": "Some of these results are doubtful; see the notes after them.", "values": {"host_band_gap_eV": 2.42, "stable_charges": [0, -1], "further_charges_may_be_stable": true, "transition_levels": [{"charges": "0/-1", "above_valence_band_eV": 0.44, "below_conduction_band_eV": 1.98}]}, "structure": {"cell": {"a": 7.634, "b": 6.267, "c": 6.176}, "sites": [["Ag", "2a", 0, 0.1481, 0], ["Cu", "4b", 0.2486, 0.3189, 0.501], ["P", "2a", 0, 0.813, 0.5087], ["S", "2a", 0, 0.1344, 0.5936], ["S", "2a", 0, 0.7789, 0.1741], ["S", "4b", 0.2204, 0.6624, 0.6334]], "relaxed_in": "r²SCAN", "starting_structure": "a calculated one from the Materials Project"}, "ground_state": {"method": "r²SCAN", "program": "our DFT code", "energy_above_hull_meV_per_atom": 0, "magnetic_order": "none"}, "notes_on_the_results": {"notes": ["Charges from +1 to −1 were calculated, in a supercell of 64 atoms whose images lie 11.6 Å apart. There, at one mean-value k-point, away from Γ, VASP relaxed ten defect structures with PBEsol, and then, with r²SCAN, the best at each charge that the defect held. A relaxation stops, often at its first step in the second functional, once it is predicted to gain under 4 meV more in the first or 8 meV in the second, and that gain is counted. One that runs out of steps may have up to 50 meV left. The size correction (after Kumagai and Oba) uses a static permittivity of 9.3 to 9.8 by axis. Of three sites it is on the one that is lowest at a charge of −1, by 0.02 and 0.03 eV in PBEsol. Its other charges were started only there, and on another site its levels may differ.", "VASP then ran HSE06 on two of the defect's structures and on the perfect cell, with the atoms held. Those are the states that were stable in r²SCAN or might become so, and the hybrid hasn't tested any other charge. The valence-band top is the perfect cell's highest level, moved by r²SCAN's step from its k-point to the true top, and the gap of 2.4 eV is HSE06's by our DFT code.", "As the Fermi level rises through the gap, the defect's charge goes from 0 to −1. (0/−1) lies 0.44 eV above the valence-band top and 1.98 eV below the conduction-band bottom. No positive state was found to be stable in the gap (but no starting structure put a second hole into the first one's distortion).", "Counting from the valence-band top, the study from r²SCAN's energies, in the same gap, has (0/−1) at 0.44 eV. That study's energy at a charge of 0 isn't plain r²SCAN's, whose self-interaction tends to spread a carrier. The trapped hole's energy is taken from its orbital, as calculated in the same structure without that carrier.", "At a charge of −1, it has 1 P at 1.58 Å, 2 Cu at 1.99 Å and 1 Ag at 2.28 Å, where S had 1 P at 2.08 Å, 2 Cu at 2.29 Å and 1 Ag at 2.51 Å, and lies 0.3 Å off the site. At a charge of 0, with one unpaired electron and 71% of the atoms' spin on two Cu and one N, it has 1 P at 1.60 Å, 2 Cu at 1.92 Å and 1 Ag at 2.34 Å, where S had 1 P at 2.08 Å, 2 Cu at 2.29 Å and 1 Ag at 2.51 Å, and lies 0.3 Å off the site, and 2 Cu atoms have moved 0.7 Å towards the defect's site.", "With self-interaction taken out, the study in r²SCAN traps a hole 0.44 eV from the valence-band top, at a charge of 0. Methods can differ by half an eV or more on such a carrier, even on one structure.", "HSE06 often makes so wide a gap too narrow, by a few tenths of an eV or, in the widest, by over 2 eV, so levels may lie further from one edge or both than is given, and one just inside the true gap may be missed."]}, "run_times": {"this_property": ["Our DFT code, r²SCAN single point (16 atoms, 36 k-points): 14 s on 4 vCPUs (AMD EPYC).", "Our DFT code, HSE06 single point with band energies (16 atoms, 36 k-points, bands at 4 k-points): 96 s on 16 vCPUs (AMD EPYC).", "Our DFT code, r²SCAN single point with band energies (16 atoms, 64 k-points, bands at 4 k-points): 18 s on 4 vCPUs (AMD EPYC).", "Our DFT code, r²SCAN DFPT Γ-point phonons, permittivity and Born charges with their ground state (16 atoms, 54 k-points, 54-point k-mesh for the density and further k-points of its own for the field's response): 81 s on 16 vCPUs (AMD EPYC).", "pydefect, finite-size charge corrections, 13 runs: 2 to 3 s each on 4 vCPUs, summing to 28 s.", "Its runs, timed or not, include those on the perfect crystal, and the semilocal search for the defect's structures."]}}